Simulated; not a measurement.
{"formula": "FeCo", "space_group": "Pm-3m", "property": "dilute substitutional solute", "of": {"solute": "Ag"}, "method": {"name": "r²SCAN supercell, relaxed in a fixed cell and corrected for its strain", "program": "dft", "known_error": "In pure non-magnetic metals, plain r²SCAN missed 22 measured heats of solution by 0.13 eV on average and up to 0.5, 32 changes of volume by 0.6 Å³ and up to 3.8, with transition metals' the worst, and 18 bindings with a vacancy by 0.07 eV and up to 0.2, and all three heats at saturation were 0.3 to 0.7 eV too high; no compound was checked; no magnet was checked in this functional."}, "notes": ["One atom of Ag took the place of one of Fe or Co in a ferromagnetic supercell of 64 atoms that repeats every 9.8 Å, and the atoms were relaxed in the fixed cell. Each of two unlike sites was calculated.", "No site between the atoms was calculated. Each relaxation kept its starting symmetry, so a lower form with less would have been missed. Zero-point motion and the entropy of vibrations are left out.", "The remaining notes are on the crystal's structure and ground state.", "r²SCAN can give a metal moments that are too large, or that the real one lacks, and can choose the wrong order."], "structure": {"cell": {"a": 2.838}, "sites": [["Fe", "1a", 0, 0, 0], ["Co", "1b", 0.5, 0.5, 0.5]], "relaxed_in": "r²SCAN", "starting_structure": "a measured one from the Crystallography Open Database"}, "values": {"replaces": "Fe", "heat_of_solution_from_its_element_eV": 1.46, "chemical_potential_of_the_replaced_atom_for_that_heat_from_its_element_eV": -0.43, "heat_of_solution_at_saturation_eV": 1.46, "change_of_volume_Å3_per_solute_atom": 4.5}, "ground_state": {"method": "r²SCAN", "program": "dft", "energy_above_hull_meV_per_atom": 0, "magnetic_order": "ferromagnetic"}, "notes_on_the_results": {"notes": ["Its heat of solution on Fe is 1.46 eV, counted from fcc Ag (space group Fm-3m). That is for the growth of the host that favours the solute most, with a chemical potential, counted from the element at 0 K, of −0.43 eV for Fe, in equilibrium with solid Fe₃Co₄ from Alexandria. It would be 1.96 eV on Co, in the growth that favours each. None of the compounds of Ag that were calculated would form first in that growth, so the heat at saturation is the same. The higher that is, the less dissolves.", "Relaxing moves the nearest atoms: 8 Co by 0.09 Å outwards on average; 6 Fe by 0.02 Å inwards on average. By the cell's stress and the host's bulk modulus, each atom of Ag would swell the crystal by 4.5 Å³, or 40% of a mean atom's volume. For the fixed cell's strain, 0.01 eV has been taken off its energy there. The Ag has next to no moment. It changes the crystal's net moment by −4.39 μB."]}, "run_times": {"this_property": ["Choice of a supercell: 4 s on 16 vCPUs (AMD EPYC).", "r²SCAN single point, 3 runs (2 atoms, 6,912 k-points, spin-polarised): 5 to 9 s each on 4 vCPUs (AMD EPYC), summing to 22 s.", "r²SCAN single point, 6 runs (64 atoms, spin-polarised): from 29 s (3×3×3 k-mesh) to 2.1 min (6×6×6 k-mesh) on 16 vCPUs (AMD EPYC), summing to 6.1 min.", "r²SCAN relaxation in a fixed cell, 4 runs (64 atoms, 3×3×3 k-mesh, spin-polarised): from 34 s to 46 s (both of those: 5 steps) on 16 vCPUs (AMD EPYC), summing to 2.8 min.", "Together these used 2.4 vCPU-hours.", "Its runs, timed or not, include those on the perfect crystal, but not any shared ones behind its elements' energies and its competing phases."]}}